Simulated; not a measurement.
{"formula": "Tl4CaPu3O12", "space_group": "Im-3m", "property": "orbital make-up of the electronic states", "method": {"name": "r²SCAN+U (U = 1 eV on Pu), with Löwdin's projections of the states", "program": "dft", "known_error": "We haven't tested it with a U on an f shell, and without a U another choice of orbitals often changes a share by 10 to 60% of itself, and typically moves a centre by 0.1 eV, or by 0.3 for an early metal's d and 0.7 for a metal's p."}, "notes": ["The DFT code projects the states on free atoms' orbitals, made orthogonal by Löwdin's method, and our own script averages over energy, so counts and shares are approximate.", "A shell's centre is the mean energy of the middle 80% of its filled states, over all its element's atoms, and its marks are the means around their 10% and 90% points. Its count includes its share of the bonds, so a formally empty shell has one too.", "What a shell has below the lowest energy that is counted, as in the 2s bands of N, O and F, is left out, so its count can be short.", "Energies are from the valence-band top, and states are counted down to −12 eV, or −17 for Tl 6s. A shell may have gaps between its marks, so its centre is a mean and needn't be a level. Weight in a distant band can pull a mark far out, and the centre too.", "The U lowers the filled states of the shell that it acts on and raises the empty ones, so these figures depend on its size.", "In reality the 5f states of Pu are much changed by spin–orbit coupling and by correlation, which are left out, so their figures are only a rough guide.", "The shares of the highest filled and the lowest empty state are means over any states that are degenerate with them. Those within 0.3 eV can differ, since a flatter band nearby can outweigh that state.", "The rest of the states lies in shells that aren't named, such as most elements' outer s, or in no orbital, as between the atoms. Most metals' empty p shells aren't projected on, so their neighbours' counts and shares take in part of that weight.", "The empty d shell of Ca is projected on for the shares, and not for the counts.", "The d shells of Ca and Pu are wide enough to take in part of the neighbours' states, so their weight in the filled states can be too high.", "These states are calculated without spin–orbit coupling, which would split Tl 6p.", "The remaining notes are on the crystal's structure and ground state.", "r²SCAN+U can choose the wrong magnetic order, or give one to a crystal that really has none."], "caution": "The crystal's structure or ground state is in some doubt; see the notes after the results.", "values": {"filled_shells": {"Tl 6s": {"electrons_per_atom": 1.8, "centre_eV": -2.92, "lower_mark_eV": -5.4, "upper_mark_eV": -0.7}, "Tl 6p": {"electrons_per_atom": 0.5, "centre_eV": -3.1, "lower_mark_eV": -4.7, "upper_mark_eV": -1.2}, "Pu 6d": {"electrons_per_atom": 1.7, "centre_eV": -4.16, "lower_mark_eV": -5.4, "upper_mark_eV": -2.5}, "Pu 5f": {"electrons_per_atom": 4.7, "centre_eV": -2.15, "lower_mark_eV": -3.5, "upper_mark_eV": -0.6}, "O 2p": {"electrons_per_atom": 4.6, "centre_eV": -2.67, "lower_mark_eV": -4.5, "upper_mark_eV": -1.0}}, "shares_within_0.3_eV_of_the_valence_band_top_percent": {"O 2p": 50, "Pu 5f": 44, "Tl 6s": 2, "Pu 6d": 1, "Tl 6p": 1, "the rest": 3}, "shares_within_0.3_eV_of_the_conduction_band_bottom_percent": {"Pu 5f": 78, "O 2p": 17, "Tl 6p": 1, "Pu 6d": 1, "the rest": 3}, "shares_of_the_highest_filled_state_percent": {"O 2p": 55, "Pu 5f": 42, "the rest": 2}, "shares_of_the_lowest_empty_state_percent": {"Pu 5f": 78, "O 2p": 17, "the rest": 3}, "other_spins_edge_below_the_valence_band_top_eV": 0.29, "other_spins_edge_above_the_conduction_band_bottom_eV": 0.91, "top_and_bottom_have_opposite_spins": false}, "structure": {"cell": {"a": 8.609}, "sites": [["Tl", "8c", 0.25, 0.25, 0.25], ["Ca", "2a", 0, 0, 0], ["Pu", "6b", 0, 0.5, 0.5], ["O", "12d", 0.25, 0, 0.5], ["O", "12e", 0.2772, 0, 0]], "relaxed_in": "r²SCAN+U (U = 1 eV on Pu)", "starting_structure": "a calculated one from the Alexandria database"}, "ground_state": {"method": "r²SCAN+U", "program": "dft", "energy_above_hull_meV_per_atom": 150, "magnetic_order": "ferromagnetic"}, "notes_on_the_results": {"notes": ["The remaining notes are on the crystal's structure and ground state.", "The ground state's moments on plutonium are the spins alone, without the orbital moments that spin–orbit coupling brings. The real moments on plutonium, and their order, may be quite different, or they may vanish.", "An order of the f orbitals shifts atoms by up to 0.03 Å, which is averaged out in the structure that is given.", "The electrons with a U may settle in several states, and this is the lowest that a search found in this cell."]}, "run_times": {"this_property": ["r²SCAN+U single point with density of states, 2 runs (20 atoms, 5×5×5 k-mesh, 9×9×9 k-mesh for the density of states, spin-polarised): 93 s to 2.2 min each on 16 vCPUs (Intel Xeon).", "Of these, the runs added for the analysis of the shells (methods run: r²SCAN+U) used 25 vCPU-minutes.", "Of these, the runs added for the analysis of the band edges (methods run: r²SCAN+U) used 36 vCPU-minutes.", "A calculation may also rest on runs that weren't added for it."]}}